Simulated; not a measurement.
{"formula": "La4Zr3O12", "space_group": "P1", "property": "point defect", "of": {"defect": "interstitial H"}, "method": {"name": "DD-RSH-CAM supercell at one k-point, with the atoms held where r²SCAN left them after a search in PBEsol, and corrected for its size", "program": "VASP 6.6.1, with our DFT code for the band gap and the permittivities, and pydefect 0.10.1 for the correction", "known_error": "Hydrogen's levels were 0.13 eV from measured ones on average in eight semiconductors, though in wide gaps it came out deep where a shallow state is also seen."}, "notes": ["Charges from +1 to −1 were calculated, in a supercell of 57 atoms whose images lie 9.5 Å apart. There, at one mean-value k-point, away from Γ, VASP relaxed eleven defect structures with PBEsol, and then, with r²SCAN, the best at each charge that the defect held. A relaxation stops, often at its first step in the second functional, once it is predicted to gain under 4 meV more in the first or 8 meV in the second, and that gain is counted. One that runs out of steps may have up to 50 meV left. The size correction (after Kumagai and Oba) uses a static permittivity of 22 to 30 by axis.", "VASP then ran DD-RSH-CAM on four of the defect's structures and on the perfect cell, with the atoms held. Those are the states that were stable in r²SCAN or might become so, and the hybrid hasn't tested any other charge. The valence-band top is the perfect cell's highest level, moved by r²SCAN's step from its k-point to the true top, and the gap of 6.6 eV is DD-RSH-CAM's by our DFT code. DD-RSH-CAM's share of exact exchange falls from 100% at short range to 22% at long range, which is the inverse of the crystal's electronic permittivity, and is half way between at 0.3 Å. Where a band edge is made of d levels whose shell isn't full, DD-RSH-CAM's gap can be far too wide: by 1 to 3 eV in the monoxides from MnO to NiO (Liu et al., 2020, J. Phys.: Condens. Matter 32, 015502). In our tests it is 0.7 eV too wide in TiO₂, whose shell is empty, and in LiCoO₂, whose cobalt has no moment, it is 6.5 eV where HSE06 gives 4.2.", "Only its likeliest places were calculated, so a lower one may have been missed. Only the nearest neighbours are listed, so longer bonds may be left out.", "The remaining notes are on the crystal's structure and ground state.", "The gap in r²SCAN is typically 20 to 30% too narrow, by our tests."], "caution": "Some of these results are doubtful; see the notes after them.", "values": {"host_band_gap_eV": 6.57, "stable_charges": [1, -1], "transition_levels": [{"charges": "+1/-1", "above_valence_band_eV": 4.38, "below_conduction_band_eV": 2.19}]}, "structure": {"cell": {"a": 6.622, "b": 6.635, "c": 6.638, "alpha": 98.03, "beta": 98.81, "gamma": 100.44}, "sites": [["La", "1a", 0, 0, 0], ["La", "1a", 0.0981, 0.2662, 0.5671], ["La", "1a", 0.4024, 0.788, 0.7201], ["La", "1a", 0.5629, 0.0938, 0.2636], ["Zr", "1a", 0.3245, 0.5352, 0.1561], ["Zr", "1a", 0.7177, 0.4068, 0.8758], ["Zr", "1a", 0.8445, 0.7008, 0.4631], ["O", "1a", 0.023, 0.3791, 0.9584], ["O", "1a", 0.1016, 0.9446, 0.6737], ["O", "1a", 0.1052, 0.5824, 0.4159], ["O", "1a", 0.275, 0.2513, 0.2676], ["O", "1a", 0.2855, 0.81, 0.0546], ["O", "1a", 0.3974, 0.4544, 0.8392], ["O", "1a", 0.5244, 0.7588, 0.4076], ["O", "1a", 0.6384, 0.0971, 0.9184], ["O", "1a", 0.663, 0.4872, 0.1846], ["O", "1a", 0.7522, 0.3183, 0.5696], ["O", "1a", 0.7701, 0.6994, 0.7692], ["O", "1a", 0.8801, 0.9529, 0.3097]], "relaxed_in": "r²SCAN", "starting_structure": "a guess, made by putting other elements into another crystal's structure, and relaxing or resizing it with learned potentials"}, "ground_state": {"method": "r²SCAN", "program": "our DFT code", "energy_above_hull_meV_per_atom": 65, "magnetic_order": "none"}, "notes_on_the_results": {"notes": ["As the Fermi level rises through the gap, the defect's charge goes from +1 to −1. (+1/−1) lies 4.38 eV above the valence-band top and 2.19 eV below the conduction-band bottom. It takes more than one electron at once (negative U), and there the charge 0 lies 1.03 eV higher.", "Counting from the valence-band top, the study from r²SCAN's energies, in HSE06's gap of 5.5 eV, has (+1/−1) at 3.34 eV. That puts (+1/−1) 2.13 eV below HSE06's conduction-band bottom.", "At a charge of +1, it has 1 O at 0.98 Å. At a charge of −1, it has 1 Zr at 2.25 Å, 3 La at 2.41 to 2.54 Å and 4 O at 2.42 to 2.74 Å.", "Much of the conduction-band bottom lies on La, whose 4f levels r²SCAN misplaces, so the defect's levels are less sure than usual.", "The remaining notes are on the crystal's structure and ground state.", "Another structure of this formula, one built by analogy with a form of Y₄Zr₃O₁₂, in space group P-1, lies 24 meV per atom below the crystal."]}, "run_times": {"this_property": ["Our DFT code, r²SCAN DFPT permittivity and Born charges with their ground state (19 atoms, 36 k-points, further k-points of its own for the field's response): 19 s on 16 vCPUs (AMD EPYC).", "Our DFT code, RPA@r²SCAN dielectric matrix at one q-point with its ground state (19 atoms, 2 k-points, 1,165 empty bands, 150 eV screening cutoff): 27 s on 16 vCPUs (AMD EPYC).", "Our DFT code, DD-RSH-CAM single point (19 atoms, 3×3×3 k-mesh): 2.6 min on 16 vCPUs (AMD EPYC).", "Our DFT code, DD-RSH-CAM's screened stand-in single point with band energies (19 atoms, 3×3×3 k-mesh, bands at 6 k-points): 3.5 min on 16 vCPUs (AMD EPYC).", "Our DFT code, r²SCAN single point (19 atoms, 36 k-points): 22 s on 4 vCPUs (AMD EPYC).", "Our DFT code, HSE06 single point with band energies (19 atoms, 3×3×3 k-mesh, bands at 6 k-points): 2.9 min on 16 vCPUs (AMD EPYC).", "Our DFT code, r²SCAN single point with band energies (19 atoms, 75 k-points, bands at 4 k-points): 12 s on 16 vCPUs (AMD EPYC).", "Our DFT code, r²SCAN DFPT Γ-point phonons, permittivity and Born charges with their ground state (19 atoms, 36 k-points, further k-points of its own for the field's response): 81 s on 16 vCPUs (AMD EPYC).", "pydefect, finite-size charge corrections, 19 runs: 2 to 4 s each on 4 vCPUs, summing to 50 s.", "Its runs, timed or not, include those on the perfect crystal, and the semilocal search for the defect's structures."]}}